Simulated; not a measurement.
{"formula": "LiFePO4", "space_group": "Pnma", "property": "the electronic and static permittivities, Born charges and optical vibrations at Γ", "method": {"name": "the dielectric response, starting from the crystal as relaxed in r²SCAN+U (U = 2.5 eV on Fe)", "program": "our DFT code", "run_in": "r²SCAN+U, with HSE06's ε∞", "as_run": ["Our DFT code calculated the vibrations at Γ and the Born charges in r²SCAN+U, from the forces and the Berry phases with atoms moved, for the relaxed crystal, in its magnetic order. Perturbation theory here doesn't take that functional with spin, so the electronic permittivity is HSE06's, on the same structure. In our tests HSE06's electronic permittivity was 5% below the measured one in MnO, and 7 to 25% below PBEsol+U's in four oxides."], "by_quantity": ["birefringence: HSE06, on the structure from r²SCAN+U, of the electrons alone, at long wavelengths; in size", "electronic permittivity: HSE06, on the structure from r²SCAN+U", "refractive index: HSE06, on the structure from r²SCAN+U, of the electrons alone, at long wavelengths"], "in_general": "Perturbation theory gives the electronic permittivity and, except in most magnets, the Born charges. Where it can't take the ground state's functional, another stands in. Harmonic vibrations give the ions' part. Against measurements, r²SCAN's electronic permittivity was typically 5% off (HSE06's 2%), at worst 31% high or 66% low, and the top frequency 3%. Across 120 crystals, r²SCAN's static permittivity was typically 4% off below 20, and 21% above. Our DFT code gives the electrons' response and force constants. A repeat uses VASP. Our own scripts take slopes where runs give only forces or Berry phases, impose symmetry and sum rules, find the modes, and apply Gonze and Lee's formulas."}, "notes": ["Our DFT code calculated the vibrations at Γ and the Born charges in r²SCAN+U, from the forces and the Berry phases with atoms moved, for the relaxed crystal, in its magnetic order. Perturbation theory here doesn't take that functional with spin, so the electronic permittivity is HSE06's, on the same structure. In our tests HSE06's electronic permittivity was 5% below the measured one in MnO, and 7 to 25% below PBEsol+U's in four oxides."], "structure": {"cell": {"a": 10.317, "b": 6.009, "c": 4.688}, "sites": [["Li", "4a", 0, 0, 0], ["Fe", "4c", 0.2186, 0.25, 0.4716], ["P", "4c", 0.4063, 0.25, 0.9169], ["O", "4c", 0.044, 0.25, 0.7102], ["O", "4c", 0.4051, 0.25, 0.2419], ["O", "8d", 0.1651, 0.5462, 0.2843]], "relaxed_in": "r²SCAN+U (U = 2.5 eV on Fe)", "starting_structure": "a measured one from the Crystallography Open Database"}, "values": {"electronic_permittivity": "2.91 (in HSE06, on the structure from r²SCAN+U)", "static_permittivity": 8.2, "refractive_index": "1.706 (in HSE06, on the structure from r²SCAN+U)", "birefringence": "0.01 (in HSE06, on the structure from r²SCAN+U)", "lowest_optical_vibration_at_Γ_in_cm⁻¹": "84 (in r²SCAN+U)", "highest_vibration_at_Γ_without_the_longitudinal_shift_in_cm⁻¹": "1132 (in r²SCAN+U)", "highest_vibration_at_Γ_with_the_longitudinal_shift_in_cm⁻¹": 1169}, "notes_on_the_results": {"notes": ["Electronic permittivity ε∞, with the ions held: 2.91 along a, 2.93 along b and 2.90 along c, with a mean of 2.91. Well below the gap and above the vibrations, the mean gives a refractive index of 1.706, and the birefringence is 0.010.", "Born charges in e, as means over directions: Li +1.11 (principal values +0.84, +1.16 and +1.33), Fe +2.37 (principal values +2.05, +2.47 and +2.59), P +3.46, O1 −1.69 (principal values −2.41, −1.38 and −1.29), O2 −1.65 (principal values −2.38, −1.35 and −1.21), O3 −1.80 (principal values −2.56, −1.65 and −1.18).", "Static permittivity, with the ions free and the cell held: 8.51 along a, 8.38 along b and 7.73 along c, with a mean of 8.21. Of the 5.30 that the ions add to the mean, 1.26 comes from the vibration at 236 cm⁻¹ (kinetic energy 44% Li, 27% O and 21% Fe), 0.83 from that at 187 cm⁻¹ (52% O, 23% Li and 21% Fe) and 0.48 from that at 351 cm⁻¹ (47% Li and 42% O). The polar vibrations' mean frequency, weighted by what each adds and taken over inverse squares, is 263 cm⁻¹.", "Optical vibrations at Γ, without the longitudinal shift, run from 84 to 1132 cm⁻¹, and number 81. The lowest one's kinetic energy is 46% O, 24% P and 21% Fe, and the highest one's 56% O and 43% P. With the field that a long polar wave brings, the highest frequency in any direction is 1169 cm⁻¹.", "For comparison, the crystal was relaxed again and calculated wholly in PBEsol, with a U of 3.5 eV on Fe. Its volume there is 0.3% smaller. That gives a mean electronic permittivity of 3.24 and a static one of 8.79, with the lowest vibration at 83 cm⁻¹."]}, "run_times": {"this_calculation": ["Our DFT code, r²SCAN+U finite-difference Γ-point phonons with their ground state (28 atoms, 36 k-points, spin-polarised): 59 min on 16 vCPUs (Intel Xeon).", "Our DFT code, r²SCAN+U single point with Berry-phase polarisation, 26 runs (28 atoms, 60 k-points, spin-polarised): 49 s to 3.0 min each on 16 vCPUs, summing to 48 min.", "Our DFT code, HSE06 single point (28 atoms, 12 k-points, spin-polarised): 2.2 min on 16 vCPUs (AMD EPYC).", "Our DFT code, HSE06 DFPT permittivity and Born charges with their ground state (28 atoms, 12 k-points, spin-polarised): 8.9 min on 32 vCPUs (AMD EPYC).", "Our DFT code, PBEsol+U single point, 2 runs (28 atoms, 36 k-points, spin-polarised): 30 to 57 s each on 4 vCPUs.", "Our DFT code, PBEsol+U single point (28 atoms, 140 k-points, spin-polarised): 25 s on 16 vCPUs (AMD EPYC).", "Our DFT code, PBEsol+U search for the lowest filling of the orbitals (28 atoms, 12 k-points, spin-polarised, light settings): 61 s on 4 vCPUs (Intel Xeon).", "Our DFT code, PBEsol+U relaxation (28 atoms, 36 k-points, spin-polarised, 6 steps): 45 s on 16 vCPUs (AMD EPYC).", "Our DFT code, PBEsol+U single point with band energies, 2 runs (28 atoms, 140 k-points, spin-polarised): 36 s (bands at 15 k-points) and 57 s (bands at 73 k-points) on 16 vCPUs (AMD EPYC).", "Our DFT code, PBEsol+U DFPT Γ-point phonons, permittivity and Born charges with their ground state (28 atoms, 36 k-points, spin-polarised): 34 min on 16 vCPUs (AMD EPYC).", "Together these used 44 vCPU-hours."]}}